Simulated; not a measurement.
{"film": "Mo", "face": "Mo(111)", "precursor": "MoCp(CO)2(NO)", "co_reactants": ["O3"], "abbreviations": {"CpH": "cyclopentadiene, C5H6", "Cp": "cyclopentadienyl, C5H5"}, "about": "A calculated cycle of thermal atomic layer deposition (ALD), in growth on one face of the film itself, so it says nothing of nucleation on another material. Its values are calculated, and use a measurement only where they say so. The precursor and the process may never have been tried, and volatility wasn't calculated. * marks an adsorbed species, (g) a gas and (s) a solid. Formulas show which atoms are joined, and no multiple bonds.", "caveat": "In rev-vdW-DF2's tests of this slab with Cl, CO and an adatom, a finer k-mesh than the energies' moved an energy of adsorption by up to 0.03 eV (1.5%), a wider cell (where the site was the same) by 0.010 eV (0.6%), and more held layers by 0.06 eV (3.7%), where the percentages are of those energies' mean size.", "series": ["Thermal ALD on Mo(111) with O3, in which the metal's precursor changes", "Thermal ALD on Mo(111) from MoCp(CO)2(NO), in which the co-reactant changes", "Thermal ALD from MoCp(CO)2(NO) and O3, in which the film or its face changes"], "conditions": "MoCp(CO)2(NO) at 10 Pa for 2 s, then O3 at 100 Pa for 10 s, each followed by 5 s in vacuum.", "method": {"slab": "The slab was cut from the crystal at rev-vdW-DF2's lattice (a = 3.149 Å), and is 9.7 Å thick, with its lowest 50% of atoms held. In rev-vdW-DF2 its surface energy is 8% above that of the lowest face that was tried, (110).", "dft": "Plane-wave PAW DFT in our DFT code. Each adsorbed fragment and each step was calculated alone on a slab about 11 to 14 Å wide. Learned potentials proposed poses and paths, and rev-vdW-DF2 gave the structures and the adsorbates' harmonic vibrations. r²SCAN+rVV10, optB88-vdW and RPBE are single points on those. optB88-vdW is close kin to rev-vdW-DF2, so their agreement shows little. RPBE has no dispersion, and can leave a molecule unbound on those structures, which acts as a false barrier to its landing, so its kinetics means little for bulky precursors.", "network": "The steps were listed by rule: the loss of each ligand, the scissions of small fragments, chosen transfers of H and of ligands, and the ways to volatile products. A step outside that list may be faster. A metal complex or silane that any of our cycles doses is taken only in the pose in which it lands, even where a step makes it on the face. Some have a form that is lower by 0.2 to about 2 eV, so such a step can be far too slow. A larger ligand breaks down only by the one or two routes that a rough search with the learned potential PET-MAD found easiest, and takes H in one order. That choice matters: for one Ru precursor, adding other cycles' carbon fragments cut the growth 7 to 600 times, and the precursor's own deposition thousands of times.", "rates": "Harmonic transition-state theory, on the adsorbates' own modes less a saddle's lowest, with those under 50 cm⁻¹ raised to that, and ideal gases with their full entropy. There's no tunnelling, and equivalent paths count once. Diffusion and a molecule's landing in its adsorbed state are assumed to have no barrier. An atom joins or leaves a solid, with no barrier, as a bare adatom. On a flat face a lone one usually lies well above the solid, so the last ligand may leave more easily at a real step or island. A metal atom can also do so with one of the face's O, as at a kink, and in a further run with one halogen. Either can give etching, which may or may not be real. Where DFT's layers of a compound film's own elements, or of Al or Zn, gather into islands, atoms also pass straight between those and the solids, which can speed etching as well as growth, though a step's values are a lone adatom's. Other atoms first have to leave theirs.", "simulation": "Our own mean-field rate equations, with 15 sites a nm² and nothing fitted to measurements, ran from the clean face for up to 100 cycles. Residues can go on building up for thousands, so even a growth that isn't marked as still changing may later fall, or stop. By-products never return, one with a metal, Si or B but no C or H leaves no faster than its vapour pressure in that functional allows (where it isn't also a reactant, and the calculated solids and 100 Pa of O2 can make it up; RPBE's is often many powers of ten above the others', and can give false etching), and the face keeps its structure. In a cycle, residues stay on top and block the face, and a solid that their chemical potentials favour is only noted. The precursor was also run by itself, on the steps that all its cycles on this face share, and once more with its metal's carbides, nitrides, oxides and phosphides free to grow and one atomic layer of the film within reach. Any carbon of its own can also become graphite, with no barrier, in a third such run, and in no other. In those three its own O, and its N except on a nitride, are crowded as its other fragments are. No other solid has a surface of its own, so the model can miss the growth of an oxide that ends a real window. The cycles ended sooner only where they repeated exactly, or were very slow to integrate. Any others are marked as still changing if their deposit varied by over 5% plus 0.005 atoms a nm² in the last 30, unless they swing. A swing's mean can depend on the time steps. Bare foreign adatoms that are under 1e-20 a site name no solid, unless the face also holds islands of them, or bare carbon chains.", "crowding": "A fragment's binding weakens as in DFT's layers of it, or of one with the same two or more atoms other than H, and steeply beyond the densest, which a small cell can make too sharp for a large ligand. Any other, and NH3, is raised by the layer's spreading pressure times its van der Waals footprint, and if it's volatile by at most its binding. Any attraction in DFT's layers is left out, unless single atoms gather into islands. A gas with a calculated vapour pressure counts as volatile above 1e-4 Pa, a sharp switch that can itself start or stop the growth. Only this cycle's own layers lend their curves, so another cycle on this face may crowd the same fragment differently. A molecule that may lie on top of the layer takes almost no room, so one that evaporates slowly can pile up past a layer. A metal complex's saddle is raised as its reactants are, and any other by the mean of its two sides. There are no hydrogen bonds between unlike species, so NH3 and H2O are hindered too much. In 5678 of our rev-vdW-DF2 calculations of a fragment or a saddle in a layer of another, made after this rule was chosen, the mean rise was 0.52 eV, and 0.80 eV by this rule, whose mean error was 0.50 eV (77% of the rises' mean size). 40% of those layers were of O, CO, Cl or F, and 75% on pure metals. A full layer can jam, since a step's products need their whole size in it, which can give a false lack of growth. Growth can be very sensitive to those sizes: making one residue 7% smaller cut one cycle's a hundredfold, and giving fragments that differ only in H their own sizes, in place of one, moved some onsets by over 200 K, in several functionals alike. The model also assumes that H crowds only H, that bare metal atoms crowd only each other, that a co-reactant's own O, N, halogen, Si, B, Al or Zn species crowd only each other (but for O beside a halide or oxide precursor), and that all the rest crowd each other. In DFT's layers those groups do crowd each other. The assumption stands in for a real layer's defects and for reactions on top of it, so the groups' amounts can add up to more than a real face holds. One further run has a single group. Where a layer was calculated in two cells, and its lone fragment binds more strongly in the wider one than in the narrower, that gain is left out, as is any smaller repulsion. Here an adsorbed metal atom with two or more O and nothing else is crowded as those O are, since by its footprint it would take the place of a layer of O. DFT's few cells of such oxides among O crowd them less than that, so their escape may be underestimated."}, "checks_against_measurements": ["This model missed our pass mark against published processes (70% of each outcome right, and temperatures within 50 K, better than guessing their median and 75% in order). So did an earlier version, whose cases guided its changes. It ran at its own doses, on flat faces, and is fitted to no case, but wasn't built blind to any. Growth counted, self-limited or not, at any temperature that the paper tried, unless one foreign solid stayed favoured. The figures are rev-vdW-DF2's. Its new cases are too few for a pass. Of 6 processes that grew the metal, it grew it in 3, but all of those are just old cases with one more dose. In 6 that grew an oxide or a nitride, it grew no metal, but nothing else either. For 7 precursors, its temperatures of decomposition were a mean 219 K from the published ones (42% of the absolute temperature; +162 K with its sign), or 120 K (23%; +40 K) if their carbon can become graphite, against 85 K for guessing their median. Many of the published ones are only upper bounds, and one is disputed. On the old cases, which are no test of the changes, it grew the metal in 19 of the 24 that did (RPBE in 4, and rev-vdW-DF2 in 2 if every adsorbate crowds every other), and wrongly in 3 of the 11 that didn't. It was off by 78 K (16%; +58 K) in 18 lowest reported temperatures of growth, against 47 K for guessing, and by 267 K (50%; +255 K) in 8 of decomposition, or 126 K (24%; +37 K) with graphite, against 86 K. Temperatures outside 50 to 650 °C count as those ends, and without graphite 9 of the 15 precursors didn't decompose below 650 °C. Most of the processes that grew the metal burn the ligands of Ru, Rh or Ir, and none confirms the model's growth from a chloride, or of a silicide or an aluminide.", "The model also missed our pass mark on published processes for Co, Cu, Ni, Pt, W and four nitrides, with no silicide or aluminide among them. They were listed beforehand, but the model was then changed after runs on closely related cycles, and a few weren't calculated. In rev-vdW-DF2 it grew the metal in 13 of 15 that did (7 if every adsorbate crowds every other, and 4 in RPBE), though two of those were only a Cu precursor's own decomposition. The count stayed at 13 until more of nitrogen's steps were added, which made it 14, but that came after these results had been seen, so the gain is no test. It grew the metal in just 2 of 12 more that had been set aside as poorer tests. It grew a conducting nitride in 2 of 10 that did, and only from 450 °C. Of 28 that gave an oxide, another nitride or nothing, it wrongly grew the conductor in 11 (4 with that crowding), and nothing in 14. With O₂ or O₃ as the only co-reactant, all 12 processes of Co, Cu, Ni and W really gave oxides, but it gave the metal in 7. It was off by a mean 122 K (23% of the absolute temperature; +89 K with its sign) in 11 lowest reported temperatures of growth, most of all on the nitrides, against 79 K for guessing their median. In 11 temperatures of decomposition, many only bounds and none on Cu or Ni, it was off by 264 K (51%; +264 K), or 135 K (26%; +84 K) with graphite, against 66 K. Those figures count as 650 °C the 2 that didn't grow below that, and the 7 that didn't decompose (1 with graphite).", "Against the tabulated enthalpies of 26 whole reactions of 12 precursors (halides, carbonyls and RuO₄), for each molecule of precursor, the mean absolute error was 1.57 eV (47% of the mean size) in rev-vdW-DF2, 1.59 (47%) in r²SCAN+rVV10, 1.94 (57%) in optB88-vdW and 1.76 (52%) in RPBE. Every one was too far uphill in every method, so the methods' spread doesn't show this error. VASP repeated three of them in all but RPBE, and was a further 0.05 to 0.36 eV uphill (2% to 13% of the error). In rev-vdW-DF2, 93 differences between them of over 0.3 eV (5.1 on average) were 15% off, and 95% had the right sign. So rev-vdW-DF2 missed our pass mark (0.5 eV and 15%). For 3 that burn two precursors' ligands, the mean absolute error was 5.53 eV (8.9% of the mean size) in rev-vdW-DF2, 4.46 (7.1%) in r²SCAN+rVV10, 5.67 (9.1%) in optB88-vdW and 4.88 (7.8%) in RPBE. So rev-vdW-DF2 missed our pass mark (the same).", "Against 15 barriers of small molecules on Ru, Rh, Ir and NiAl, derived from measurements (three are those of functionals that match molecular beams, one of them RPBE), the mean absolute error was 0.41 eV (46% of the mean size) in rev-vdW-DF2, 0.50 (55%) in r²SCAN+rVV10, 0.35 (39%) in optB88-vdW and 0.16 (18%) in RPBE. On average rev-vdW-DF2 put the 7 from the gas 0.56 eV (77%) too low, the 5 splittings on the surface 0.29 eV (31%) too low and the 3 recombinations 0.28 eV (22%) too high. In rev-vdW-DF2, 29 differences between them of over 0.2 eV (0.87 on average) were 58% off, and 86% had the right sign. So rev-vdW-DF2 missed our pass mark (0.2 eV and 25%, with differences under 50% off and 85% right in sign). RPBE met it. Trends between faces are barely tested. No measured case had a halogen, a precursor or a large ligand, or was on Mo or a silicide.", "Against 9 binding energies of H, O and small molecules on Ru, Rh and Ir, derived from measurements, the mean absolute error was 0.33 eV (29% of the mean size) in rev-vdW-DF2, 0.49 (43%) in r²SCAN+rVV10, 0.33 (29%) in optB88-vdW and 0.29 (25%) in RPBE. In rev-vdW-DF2, all of them were too strong. RPBE's error is mostly that of NH₃ and two alkanes, which it binds too weakly or not at all. In rev-vdW-DF2, 7 differences between them of over 0.2 eV (0.61 on average) were 25% off, and 100% had the right sign. So rev-vdW-DF2 missed our pass mark (0.2 eV and 25%, with differences under 50% off and 85% right in sign). Trends between faces are barely tested. No measured case had a halogen, a precursor or a large ligand, or was on Mo or a compound."], "this_network": {"fragments": 92, "steps": {"with a saddle": 153, "with no saddle on their lowest proposed path": 1, "with an estimated top": 7, "dropped, since a fragment of theirs falls apart by itself": 2}, "layers": 18}, "how_steps_are_given": "Each functional's list is the reaction energy and the barrier (electronic, in eV), and log10 of the rate constant per second at 200, 300 and 400 °C. All are for the bare face, and count from reactants that lie apart, so crowding changes them. A rate is the constant times each reactant's coverage, and a landing's is for one site at its dose's pressure. The bonds and the prefactor are rev-vdW-DF2's, and the prefactor goes with the electronic barrier at 300 °C. The lists of fastest steps rank only scissions, chosen transfers and desorption, and not additions or most other reverse steps, which may be faster.", "cycle": {"simulation": "rev-vdW-DF2's at 375 °C", "outcome": "self-limited growth", "its last cycle's balance for each Mo atom, to two figures, without traces but with side reactions, which an endless supply of gas can make huge": "MoCp(CO)2(NO)(g) + 2.7e+06 O3(g) → Mo(s) + 2.9 CO2(g) + 0.22 HCN(g) + 3.9 CO(g) + 2.4 H2(g) + 0.39 N2(g) + 4e+06 O2(g)", "doubt": "For its gases to leave at 375 °C, the model's crowding has to weaken their binding: O2's by at least 5.2 eV. On a real face they may stay, or react in another way.", "route": "One closed route along that cycle's net flows, for one unit of Mo. Others run beside it, so its net reaction needn't be the balance.", "net": {"reaction": "MoCp(CO)2(NO)(g) + 8/3 O3(g) → Mo(s) + 4 CO2(g) + 3 CO(g) + 5/2 H2(g) + 1/2 N2(g)", "electronic energy, and free energy at 200, 300 and 400 °C with each gas at 1 bar, in eV": {"rev-vdW-DF2": [-17.65, -22.22, -23.06, -23.91], "r²SCAN+rVV10": [-18.62, -23.19, -24.03, -24.88], "optB88-vdW": [-17.98, -22.55, -23.4, -24.24], "RPBE": [-18.29, -22.86, -23.7, -24.55]}, "agreement": "The functionals agree on the sign at 300 °C, where they differ by up to 0.97 eV, or 4% of its mean size.", "by_other_methods": {"about": "Enthalpy at 298 K, partly from measurement. The gases and the solid's free atoms are in each method, in Gaussians, with rev-vdW-DF2's vibrations. The atoms condense by their elements' measured enthalpies of sublimation (CRC Handbook, 2000), and a compound forms from its elements in rev-vdW-DF2. It has no spin–orbit coupling, whose lowering of a heavy atom would put deposition further downhill. No rate or simulation uses it. Against the tabulated enthalpies of 12 reductions of gaseous halides and oxides by H₂, the mean absolute error was 0.46 eV (20% of the mean size) in ωB97M-V, 0.55 (23%) in ωB97M(2) and 0.35 (15%) in CCSD(T). So ωB97M-V missed our pass mark (0.5 eV and 15%). On the 26 reactions by which the slabs' methods were checked, the mean absolute error was 0.72 eV (21% of the mean size) in ωB97M-V, 0.85 (25%) in ωB97M(2) and 0.32 (9.4%) in CCSD(T). On the 3 that burn ligands, the mean absolute error was 1.68 eV (2.7% of the mean size) in ωB97M-V, 1.68 (2.7%) in ωB97M(2) and 0.32 (2.1%) in CCSD(T) (on the 1 that gave a value). No scored case had Rh or Ir.", "enthalpy_at_25_°C_eV": {"CCSD(T)": -21.63, "ωB97M-V": -22.81, "ωB97M(2)": -21.78}}}, "doses": [{"dose": "MoCp(CO)2(NO)", "sum": "MoCp(CO)2(NO)(g) → Mo(s) + 3 CO(g) + 5/2 H2(g) + 1/2 N2(g) + 2 C2*", "steps": [{"step": "MoCp(CO)2(NO)(g) → MoCp(CO)2(NO)*", "rev-vdW-DF2": [-5.49, 0.0, 3.7, 3.7, 3.6], "r²SCAN+rVV10": [-6.23, 0.0, 3.7, 3.7, 3.6], "optB88-vdW": [-5.32, 0.0, 3.7, 3.7, 3.6], "RPBE": [-2.65, 0.0, 3.7, 3.7, 3.6]}, {"step": "MoCp(CO)2(NO)* → MoCp(CO)(NO)* + CO*", "rev-vdW-DF2": [-0.3, 0.13, 11.9, 12.2, 12.3], "r²SCAN+rVV10": [-0.21, 0.14, 11.8, 12.0, 12.2], "optB88-vdW": [-0.26, 0.12, 12.0, 12.3, 12.4], "RPBE": [-0.59, 0.08, 12.5, 12.6, 12.7], "bonds_at_the_saddle": "Mo–C 2.63 Å", "log10_prefactor": 13.3}, {"step": "MoCp(CO)(NO)* → MoCp(NO)* + CO*", "note": "In DFT further bonds parted beyond its top.", "rev-vdW-DF2": [0.17, 0.17, 12.2, 12.2, 12.3], "r²SCAN+rVV10": [0.11, 0.11, 12.9, 12.8, 12.7], "optB88-vdW": [0.23, 0.26, 10.8, 11.1, 11.3], "RPBE": [0.29, 0.55, 7.7, 8.5, 9.1], "bonds_at_the_saddle": "Mo–C 2.60 Å", "log10_prefactor": 13.7}, {"step": "MoCp(NO)* → Mo(Cp)* + NO*", "note": "Its top isn't a converged saddle, but is held where a learned potential's was.", "rev-vdW-DF2": [-0.72, 0.23, 10.3, 10.6, 10.8], "r²SCAN+rVV10": [-0.69, 0.35, 9.0, 9.6, 9.9], "optB88-vdW": [-0.7, 0.33, 9.3, 9.8, 10.1], "RPBE": [-0.93, 0.37, 8.9, 9.4, 9.8], "log10_prefactor": 12.6}, {"step": "Mo(Cp)* → Mo(cyclo[CCHCHCHCH])* + H*", "rev-vdW-DF2": [0.25, 1.21, 1.3, 3.3, 4.7], "r²SCAN+rVV10": [0.19, 1.29, 0.4, 2.6, 4.1], "optB88-vdW": [0.32, 1.26, 0.8, 2.8, 4.3], "RPBE": [0.67, 1.32, 0.1, 2.3, 3.9], "bonds_at_the_saddle": "C–H 1.67 Å", "log10_prefactor": 14.0}, {"step": "Mo(cyclo[CCHCHCHCH])* → Mo* + cyclo[CCHCHCHCH]*", "rev-vdW-DF2": [0.21, 0.76, 4.9, 6.3, 7.2], "r²SCAN+rVV10": [0.27, 0.83, 4.1, 5.6, 6.7], "optB88-vdW": [0.18, 0.75, 5.0, 6.3, 7.3], "RPBE": [0.13, 0.78, 4.6, 6.0, 7.0], "bonds_at_the_saddle": "Mo–C 2.76 Å", "log10_prefactor": 12.9}, {"step": "cyclo[CCHCHCHCH]* → cyclo[CCCHCHCH]* + H*", "rev-vdW-DF2": [-0.74, 0.36, 10.8, 11.1, 11.4], "r²SCAN+rVV10": [-0.84, 0.35, 10.9, 11.2, 11.5], "optB88-vdW": [-0.61, 0.53, 8.9, 9.6, 10.1], "RPBE": [-0.52, 0.62, 8.0, 8.9, 9.5], "bonds_at_the_saddle": "C–H 1.45 Å", "log10_prefactor": 14.3}, {"step": "cyclo[CCCHCHCH]* → CHCHCHCC*", "rev-vdW-DF2": [-0.28, 0.9, 4.4, 6.0, 7.1], "r²SCAN+rVV10": [-0.32, 0.9, 4.4, 6.0, 7.1], "optB88-vdW": [-0.26, 0.94, 3.9, 5.6, 6.8], "RPBE": [-0.19, 0.99, 3.4, 5.2, 6.4], "bonds_at_the_saddle": "C–C 1.89 Å", "log10_prefactor": 13.9}, {"step": "CHCHCHCC* → CCHCHCC* + H*", "rev-vdW-DF2": [-0.03, 0.69, 7.7, 8.7, 9.4], "r²SCAN+rVV10": [-0.03, 0.73, 7.2, 8.3, 9.1], "optB88-vdW": [0.03, 0.77, 6.8, 8.0, 8.8], "RPBE": [0.04, 0.73, 7.3, 8.3, 9.1], "bonds_at_the_saddle": "C–H 1.63 Å", "log10_prefactor": 14.8}, {"step": "CCHCHCC* → CHCC* + CHC*", "rev-vdW-DF2": [-0.33, 1.19, 2.0, 4.1, 5.5], "r²SCAN+rVV10": [-0.54, 1.13, 2.6, 4.6, 6.0], "optB88-vdW": [-0.25, 1.29, 0.9, 3.1, 4.7], "RPBE": [-0.26, 1.32, 0.6, 2.9, 4.5], "bonds_at_the_saddle": "C–C 1.85 Å", "log10_prefactor": 14.5}, {"step": "CHC* → C2* + H*", "rev-vdW-DF2": [-0.3, 0.45, 9.4, 10.1, 10.6], "r²SCAN+rVV10": [-0.37, 0.44, 9.4, 10.1, 10.6], "optB88-vdW": [-0.32, 0.48, 9.1, 9.8, 10.3], "RPBE": [-0.32, 0.45, 9.3, 10.0, 10.5], "bonds_at_the_saddle": "C–H 1.50 Å", "log10_prefactor": 14.0}, {"step": "NO* → N* + O*", "rev-vdW-DF2": [-2.73, 0.11, 12.0, 12.2, 12.3], "r²SCAN+rVV10": [-2.89, 0.16, 11.5, 11.7, 11.9], "optB88-vdW": [-2.76, 0.09, 12.2, 12.4, 12.5], "RPBE": [-2.48, 0.09, 12.1, 12.3, 12.4], "bonds_at_the_saddle": "N–O 1.64 Å", "log10_prefactor": 13.1}, {"step": "CHCC* + O* → CCCHO*", "rev-vdW-DF2": [0.88, 1.36, -2.0, 0.5, 2.3], "r²SCAN+rVV10": [0.93, 1.48, -3.3, -0.6, 1.3], "optB88-vdW": [0.91, 1.34, -1.9, 0.6, 2.4], "RPBE": [0.79, 1.26, -1.0, 1.4, 3.0], "bonds_at_the_saddle": "C–O 1.96 Å", "log10_prefactor": 12.4}, {"step": "CCCHO* → HCO* + C2*", "rev-vdW-DF2": [0.1, 0.36, 9.6, 10.2, 10.6], "r²SCAN+rVV10": [0.09, 0.35, 9.6, 10.3, 10.7], "optB88-vdW": [0.09, 0.36, 9.6, 10.2, 10.6], "RPBE": [-0.03, 0.34, 9.8, 10.4, 10.8], "bonds_at_the_saddle": "C–C 2.02 Å", "log10_prefactor": 13.4}, {"step": "HCO* → CO* + H*", "rev-vdW-DF2": [-0.59, 0.1, 12.9, 12.9, 13.0], "r²SCAN+rVV10": [-0.62, 0.1, 12.9, 12.9, 13.0], "optB88-vdW": [-0.56, 0.15, 12.4, 12.5, 12.6], "RPBE": [-0.56, 0.12, 12.7, 12.8, 12.8], "bonds_at_the_saddle": "C–H 1.41 Å", "log10_prefactor": 13.8}, {"step": "CO* → CO(g)", "times": "3", "rev-vdW-DF2": [2.03, 2.03, -5.0, -1.3, 1.3], "r²SCAN+rVV10": [2.18, 2.18, -6.6, -2.6, 0.1], "optB88-vdW": [1.92, 1.92, -3.8, -0.3, 2.1], "RPBE": [1.42, 1.42, 1.5, 4.0, 5.8], "log10_prefactor": 16.6}, {"step": "2 H* → H2*", "times": "5/2", "rev-vdW-DF2": [0.9, 1.0, 2.9, 4.7, 6.0], "r²SCAN+rVV10": [1.05, 1.12, 1.6, 3.7, 5.1], "optB88-vdW": [0.91, 1.03, 2.6, 4.5, 5.8], "RPBE": [0.9, 1.0, 2.9, 4.7, 6.0], "bonds_at_the_saddle": "H–H 1.21 Å", "log10_prefactor": 13.5}, {"step": "H2* → H2(g)", "times": "5/2", "rev-vdW-DF2": [0.22, 0.22, 12.4, 12.7, 12.9], "r²SCAN+rVV10": [0.3, 0.3, 11.6, 12.0, 12.3], "optB88-vdW": [0.19, 0.19, 12.8, 13.0, 13.1], "RPBE": [0.03, 0.03, 13.0, 13.1, 13.1], "log10_prefactor": 14.7}, {"step": "2 N* → N2*", "times": "1/2", "rev-vdW-DF2": [1.75, 1.91, -6.9, -3.4, -0.9], "r²SCAN+rVV10": [1.78, 1.98, -7.8, -4.1, -1.5], "optB88-vdW": [1.78, 1.94, -7.2, -3.7, -1.1], "RPBE": [1.71, 1.89, -6.8, -3.3, -0.8], "bonds_at_the_saddle": "N–N 1.68 Å", "log10_prefactor": 13.3}, {"step": "N2* → N2(g)", "times": "1/2", "rev-vdW-DF2": [1.41, 1.41, 1.6, 4.1, 5.9], "r²SCAN+rVV10": [1.54, 1.54, 0.1, 2.9, 4.9], "optB88-vdW": [1.26, 1.26, 3.2, 5.4, 7.0], "RPBE": [0.43, 0.43, 12.0, 12.7, 13.1], "log10_prefactor": 16.5}, {"step": "Mo* → Mo(s)", "reaction_energy_eV": {"rev-vdW-DF2": -0.21, "r²SCAN+rVV10": -0.24, "optB88-vdW": -0.19, "RPBE": -0.17}}]}, {"dose": "O3", "sum": "8/3 O3(g) + 2 C2* → 4 CO2(g)", "steps": [{"step": "O3(g) → 3 O*", "times": "8/3", "note": "No minimum was found for O3*, whose pieces stand for it.", "rev-vdW-DF2": [-12.58, 0.0, 5.1, 5.0, 5.0], "r²SCAN+rVV10": [-13.39, 0.0, 5.1, 5.0, 5.0], "optB88-vdW": [-12.69, 0.0, 5.1, 5.0, 5.0], "RPBE": [-11.01, 0.0, 5.1, 5.0, 5.0]}, {"step": "C2* + O* → CCO*", "times": "2", "rev-vdW-DF2": [1.1, 1.76, -5.7, -2.5, -0.2], "r²SCAN+rVV10": [1.18, 1.82, -6.4, -3.0, -0.7], "optB88-vdW": [1.12, 1.76, -5.7, -2.5, -0.2], "RPBE": [0.87, 1.62, -4.3, -1.2, 0.9], "bonds_at_the_saddle": "C–O 1.70 Å", "log10_prefactor": 13.0}, {"step": "CCO* → CO* + C*", "times": "2", "rev-vdW-DF2": [0.58, 0.72, 5.8, 7.1, 8.0], "r²SCAN+rVV10": [0.63, 0.75, 5.5, 6.9, 7.8], "optB88-vdW": [0.54, 0.69, 6.2, 7.4, 8.3], "RPBE": [0.52, 0.65, 6.6, 7.7, 8.6], "bonds_at_the_saddle": "C–C 2.15 Å", "log10_prefactor": 13.5}, {"step": "C* + O* → CO*", "times": "2", "rev-vdW-DF2": [0.9, 1.55, -2.9, -0.1, 1.9], "r²SCAN+rVV10": [0.99, 1.65, -4.0, -1.0, 1.2], "optB88-vdW": [0.9, 1.55, -3.0, -0.1, 1.9], "RPBE": [0.62, 1.44, -1.8, 0.8, 2.7], "bonds_at_the_saddle": "C–O 1.76 Å", "log10_prefactor": 13.5}, {"step": "CO* + O* → CO2*", "times": "4", "rev-vdW-DF2": [0.59, 1.16, 0.4, 2.6, 4.1], "r²SCAN+rVV10": [0.58, 1.12, 0.9, 2.9, 4.4], "optB88-vdW": [0.52, 1.18, 0.2, 2.4, 4.0], "RPBE": [0.25, 1.17, 0.3, 2.5, 4.0], "bonds_at_the_saddle": "O–C 1.57 Å", "log10_prefactor": 12.8}, {"step": "CO2* → CO2(g)", "times": "4", "rev-vdW-DF2": [2.0, 2.0, -4.9, -1.3, 1.3], "r²SCAN+rVV10": [2.23, 2.23, -7.4, -3.3, -0.4], "optB88-vdW": [2.03, 2.03, -5.2, -1.5, 1.1], "RPBE": [1.29, 1.29, 2.6, 5.0, 6.6], "log10_prefactor": 16.4}]}]}, "competing_reactions": {"fastest_steps_of_each_reactant_and_ligand": {"MoCp(CO)2(NO)*": [{"step": "MoCp(CO)2(NO)* → MoCp(CO)2* + NO*", "rev-vdW-DF2": [-0.22, 0.07, 12.1, 12.3, 12.3], "r²SCAN+rVV10": [-0.18, 0.16, 11.2, 11.5, 11.7], "optB88-vdW": [-0.05, 0.06, 12.3, 12.4, 12.4], "RPBE": [-0.01, 0.0, 13.0, 13.0, 13.0], "bonds_at_the_saddle": "Mo–N 2.66 Å", "log10_prefactor": 12.9}, {"step": "MoCp(CO)2(NO)* → MoCp(CO)(NO)* + CO*", "values": "as above"}, {"step": "MoCp(CO)2(NO)* → Mo(CO)2(NO)* + (Cp)*", "rev-vdW-DF2": [-0.18, 0.75, 6.4, 7.7, 8.6], "r²SCAN+rVV10": [-0.22, 0.84, 5.5, 6.9, 8.0], "optB88-vdW": [-0.19, 0.71, 6.8, 8.0, 8.9], "RPBE": [-0.38, 0.65, 7.5, 8.6, 9.4], "bonds_at_the_saddle": "Mo–C 3.21 Å", "log10_prefactor": 14.3}, {"step": "MoCp(CO)2(NO)* → MoCp(CO)2(NO)(g)", "rev-vdW-DF2": [5.49, 5.49, -38.6, -28.3, -21.1], "r²SCAN+rVV10": [6.23, 6.23, -46.5, -34.8, -26.7], "optB88-vdW": [5.32, 5.32, -36.8, -26.8, -19.8], "RPBE": [2.65, 2.65, -8.4, -3.4, 0.1], "log10_prefactor": 19.9}], "(Cp)*": [{"step": "(Cp)* → cyclo[CCHCHCHCH]* + H*", "rev-vdW-DF2": [-0.03, 0.94, 4.0, 5.5, 6.6], "r²SCAN+rVV10": [-0.14, 0.99, 3.5, 5.1, 6.2], "optB88-vdW": [0.03, 1.03, 3.1, 4.8, 5.9], "RPBE": [0.1, 1.05, 2.9, 4.6, 5.8], "bonds_at_the_saddle": "C–H 1.58 Å", "log10_prefactor": 13.8}, {"step": "(Cp)* + O* → cyclo[CCHCHCHCH]* + OH*", "rev-vdW-DF2": [0.58, 1.31, 0.0, 2.2, 3.8], "r²SCAN+rVV10": [0.5, 1.4, -0.9, 1.4, 3.1], "optB88-vdW": [0.63, 1.34, -0.4, 1.9, 3.5], "RPBE": [0.5, 1.12, 2.0, 3.9, 5.2], "bonds_at_the_saddle": "C–H 1.41 Å, H–O 1.23 Å", "log10_prefactor": 13.7}], "CO*": [{"step": "CO* → C* + O*", "rev-vdW-DF2": [-0.9, 0.64, 6.4, 7.5, 8.3], "r²SCAN+rVV10": [-0.99, 0.66, 6.3, 7.4, 8.2], "optB88-vdW": [-0.9, 0.64, 6.4, 7.5, 8.3], "RPBE": [-0.62, 0.81, 4.6, 6.0, 7.0], "bonds_at_the_saddle": "C–O 1.76 Å", "log10_prefactor": 13.2}, {"step": "CO* → CO(g)", "values": "as above"}], "NO*": [{"step": "NO* → N* + O*", "values": "as above"}, {"step": "NO* → NO(g)", "rev-vdW-DF2": [3.55, 3.55, -20.4, -13.9, -9.4], "r²SCAN+rVV10": [3.61, 3.61, -21.1, -14.5, -9.9], "optB88-vdW": [3.48, 3.48, -19.7, -13.3, -8.9], "RPBE": [2.7, 2.7, -11.4, -6.4, -3.0], "log10_prefactor": 17.3}]}, "the_precursor_alone": {"about": "One dose and purge of the precursor on the clean face at 400 °C, in rev-vdW-DF2's simulation.", "gases_given_off_less_taken_up_per_nm2": {"CO(g)": 5.7, "H2(g)": 5.6, "MoCp(CO)2(NO)(g)": -2.4, "N2(g)": 0.95, "HCN(g)": 0.46, "CpH(g)": 0.023}, "left_on_each_nm2": {"C2*": 5.2, "O*": 1.4, "Mo*": 0.97}, "one_of_its_routes": "MoCp(CO)2(NO)(g) → Mo(s) + 3 CO(g) + 5/2 H2(g) + 1/2 N2(g) + 2 C2*", "steps": [{"step": "MoCp(CO)2(NO)(g) → MoCp(CO)2(NO)*", "values": "as above"}, {"step": "MoCp(CO)2(NO)* → MoCp(CO)(NO)* + CO*", "values": "as above"}, {"step": "MoCp(CO)(NO)* → MoCp(NO)* + CO*", "values": "as above"}, {"step": "MoCp(NO)* → Mo(Cp)* + NO*", "values": "as above"}, {"step": "Mo(Cp)* → Mo(cyclo[CCHCHCHCH])* + H*", "values": "as above"}, {"step": "Mo(cyclo[CCHCHCHCH])* → Mo* + cyclo[CCHCHCHCH]*", "values": "as above"}, {"step": "cyclo[CCHCHCHCH]* → cyclo[CCCHCHCH]* + H*", "values": "as above"}, {"step": "cyclo[CCCHCHCH]* → CHCHCHCC*", "values": "as above"}, {"step": "CHCHCHCC* → CCHCHCC* + H*", "values": "as above"}, {"step": "CCHCHCC* → CHCC* + CHC*", "values": "as above"}, {"step": "CHCC* → CCC* + H*", "rev-vdW-DF2": [0.58, 1.24, 0.6, 2.7, 4.2], "r²SCAN+rVV10": [0.55, 1.25, 0.6, 2.7, 4.2], "optB88-vdW": [0.56, 1.3, -0.1, 2.2, 3.7], "RPBE": [0.61, 1.38, -0.8, 1.5, 3.2], "bonds_at_the_saddle": "C–H 1.56 Å", "log10_prefactor": 13.6}, {"step": "CCC* → C2* + C*", "rev-vdW-DF2": [-1.1, 0.71, 5.5, 6.8, 7.7], "r²SCAN+rVV10": [-1.14, 0.76, 5.0, 6.4, 7.4], "optB88-vdW": [-1.02, 0.68, 5.9, 7.1, 8.0], "RPBE": [-1.04, 0.64, 6.3, 7.4, 8.2], "bonds_at_the_saddle": "C–C 1.97 Å", "log10_prefactor": 13.1}, {"step": "CHC* → C2* + H*", "values": "as above"}, {"step": "NO* → N* + O*", "values": "as above"}, {"step": "C* + O* → CO*", "values": "as above"}, {"step": "CO* → CO(g)", "times": "3", "values": "as above"}, {"step": "2 H* → H2*", "times": "5/2", "values": "as above"}, {"step": "H2* → H2(g)", "times": "5/2", "values": "as above"}, {"step": "2 N* → N2*", "times": "1/2", "values": "as above"}, {"step": "N2* → N2(g)", "times": "1/2", "values": "as above"}, {"step": "Mo* → Mo(s)", "values": "as above"}]}, "by_thermodynamics": {"about": "Each reactant's most favourable overall reaction by itself or with the film, whatever its rate, among the calculated solids and this network's gases, by rev-vdW-DF2's free energy at 300 °C.", "MoCp(CO)2(NO)": {"reaction": "33/2 Mo(s) + MoCp(CO)2(NO)(g) → 7 Mo2C(s) + Mo2N(s) + 3/2 MoO2(s) + 5/2 H2(g)", "electronic energy, and free energy at 200, 300 and 400 °C with each gas at 1 bar, in eV": {"rev-vdW-DF2": [-10.91, -11.78, -11.79, -11.84], "r²SCAN+rVV10": [-10.81, -11.68, -11.7, -11.74], "optB88-vdW": [-10.86, -11.73, -11.75, -11.79], "RPBE": [-6.62, -7.49, -7.5, -7.54]}, "agreement": "The functionals agree on the sign at 300 °C, where they differ by up to 4.29 eV, or 40% of its mean size."}, "O3": {"reaction": "3/2 Mo(s) + O3(g) → 3/2 MoO2(s)", "electronic energy, and free energy at 200, 300 and 400 °C with each gas at 1 bar, in eV": {"rev-vdW-DF2": [-10.72, -9.65, -9.43, -9.23], "r²SCAN+rVV10": [-11.53, -10.45, -10.24, -10.03], "optB88-vdW": [-11.21, -10.13, -9.92, -9.71], "RPBE": [-9.26, -8.18, -7.97, -7.76]}, "agreement": "The functionals agree on the sign at 300 °C, where they differ by up to 2.27 eV, or 24% of its mean size."}}, "decomposition_in_the_gas": {"method": "Single points in Gaussian bases in our DFT code, on PBE0-D3(BJ) structures, for the single steps that a search with the learned potential OrbMol-v2 found likeliest. Saddles have transition-state theory's rates, and bonds that break without one a ceiling, from rejoining at every collision. The rates are for 10 Pa of the vapour in 100 Pa of N2, and are forward ones alone, so less is lost where the products rejoin. Surfaces, chains and routes of several steps aren't counted, and can be far faster. Against 5 measured rates of silanes' and aluminium alkyls' eliminations at high pressure, the rates were off by a mean factor of 18.1 in ωB97M-V, 19.8 in PBE0-D3(BJ) and 86.0 in r²SCAN-D4. As free-energy barriers, in ωB97M-V, 8 differences between them of over 0.2 eV (0.68 on average) were 29% off, and 100% had the right sign. So ωB97M-V missed our pass mark (tenfold, with differences under 50% off and 85% right in sign). No transition metal's rate was checked, nor the slowing at low pressure. These rates aren't in the simulation.", "MoCp(CO)2(NO)": {"fastest_at_400_°C": "MoCp(CO)2(NO) → MoCp(CO)(NO) + CO", "log10 of a ceiling on the calculated channels' forward rate per second at 200, 300 and 400 °C": {"ωB97M-V": [-3.8, 0.0, 2.7], "PBE0-D3(BJ)": [-7.1, -2.7, 0.4], "r²SCAN-D4": [-8.1, -3.5, -0.3], "ωB97M(2)": [-5.1, -1.0, 1.8], "CCSD(T)": [-4.5, -0.5, 2.2]}}, "O3": {"fastest_at_400_°C": "O3 → O2 + O", "log10 of a ceiling on the calculated channels' forward rate per second at 200, 300 and 400 °C": {"ωB97M-V": [0.5, 1.8, 2.7], "PBE0-D3(BJ)": [0.5, 1.8, 2.7], "r²SCAN-D4": [-1.4, 0.2, 1.4], "ωB97M(2)": [0.3, 1.6, 2.5], "CCSD(T)": [-1.6, 0.1, 1.3]}}}}, "simulated_growth": {"about": "Simulated every 25 °C. Growth is the metal's atoms a nm² in the last cycle, and counts from 0.15. It's unlimited, as in chemical vapour deposition, if it's over 30 or if a dose of the precursor by itself still deposits over a quarter as much after 200 to 1,900 s of it, on the shared steps, which lack any traps or routes that this cycle's add. That deposit may then still be changing, by tenfold or more. What one reactant deposits otherwise is named at about that share, and etching is a net loss of the metal. Such rates assume an endless supply of gas. Self-limited growth needn't be saturated, since the cycle may clear the residues that stop a reactant by itself. A window is where growth is self-limited, the metal's share of the deposit is within 9 at.% of the film's, the precursor doesn't go on depositing with its residues, and no foreign solid is named. One is named only if it's favoured at the end of every dose (in unlimited growth, of the precursor's), among the elements and the incomplete set of compounds, nearly all binary, that were calculated. The face also has to hold over one atom a nm² of each of its foreign elements, even if only in whole ligands, so a solid may be favoured within a window too. Of several, the one that gains most for each of its atoms is named, though another may be more stable. All four functionals put every checked deposition from a halide, a carbonyl or RuO4 too far uphill, by about half of its enthalpy's mean size, so a lack of growth, or etching, may be false even where they agree.", "doubt": "With O2 or O3 alone, all 12 checked published processes of Co, Cu, Ni and W gave oxides, which can't grow in these cycles, so the growth of metallic Mo is probably false. As the precursor lands, a ligand already lets go of much of its hold on the metal, so its binding includes that, and its first barriers aren't those of the whole molecule. Whether a search finds such a form is partly chance, and can make similar precursors' binding differ by over 2 eV. The precursor's carbon has no sink in the model's main runs, so any that stays shuts the face, and limits the growth by assumption. A lack of deposition by the precursor alone, or a window's upper end, is therefore no sign that it's stable. In the other limit, if its carbon can also become graphite with no barrier, which may be too easy, the precursor alone first goes on depositing at 300 °C in rev-vdW-DF2. Only bare C atoms and chains become graphite, so any other fragments can jam the face, and delay that by over 100 K. MoO3 leaves as fast as its vapour pressure in the model allows at 625 to 650 °C in rev-vdW-DF2; 350 to 375 °C in RPBE. That rate is an upper bound, and the pressure can be several powers of ten off, so any etching, onset or end of growth there is unsure. Up to 400 °C the film is etched as MoO3 in only some functionals (375 °C in RPBE), so that may be their error. At 375 °C that gas's vapour pressure is about 1e-15 Pa in rev-vdW-DF2, 1e-18 Pa in r²SCAN+rVV10, 1e-16 Pa in optB88-vdW and 1e-4 Pa in RPBE. Near or below the simulated amounts of O*, DFT's layers rebuild the face or react, so their saturation is unsure, and a real face may go on reacting. Whether rev-vdW-DF2 has a window rests on which adsorbates are assumed to crowd each other.", "rev-vdW-DF2": {"outcomes": {"50 to 275 °C": "no growth of Mo, with solid MoO2 favoured", "300 °C": "self-limited growth, with solid MoO2 favoured", "325 to 650 °C": "self-limited growth"}, "°C": [100, 150, 200, 250, 300, 350, 400], "Mo in a cycle": [0, 0, 0, 0, 4.8, 5.4, 5.6], "Mo from the precursor alone, with no sink for its carbon": [0, 0, 0.0085, 0.009, 0, 0, 0], "Mo from the precursor alone, if its residues can form solids, and its carbon graphite, with no barrier": [0, 0, 0.024, 0, 0.17, 1.3, 2.0], "C left in broken ligands by its first dose": [1.1, 5.2, 7.1, 7.9, 8.4, 10, 10], "at_275_°C_where_the_cycles_give_no_growth": {"left_on_each_nm2": {"O*": 11, "MoO3*": 3.7, "MoO(Cp)*": 2.6, "MoO2*": 0.96}, "most_limiting_step": "The face is still slowly filling with C and O, of which the doses remove less than they bring."}}, "r²SCAN+rVV10": {"outcomes": {"50 to 275 °C": "no growth of Mo, with solid MoO2 favoured", "300 to 350 °C": "self-limited growth, with solid MoO2 favoured", "375 to 650 °C": "self-limited growth"}, "°C": [100, 150, 200, 250, 300, 350, 400], "Mo in a cycle": [0, 0, 0, 0, 3.8, 5.3, 5.7], "Mo from the precursor alone, with no sink for its carbon": [0.013, 0, 0, 0, 0, 0, 0], "Mo from the precursor alone, if its residues can form solids, and its carbon graphite, with no barrier": [0.013, 0, 0.025, 0.01, 0.014, 7.9, 46], "C left in broken ligands by its first dose": [0.3, 3.6, 5.0, 8.2, 7.8, 8.5, 9.7], "at_275_°C_where_the_cycles_give_no_growth": {"left_on_each_nm2": {"O*": 17, "MoO(Cp)*": 2.6, "MoO3*": 1.5, "MoO2*": 0.97}, "most_limiting_step": "The face is still slowly filling with C and O, of which the doses remove less than they bring."}}, "optB88-vdW": {"outcomes": {"50 to 275 °C": "no growth of Mo, with solid MoO2 favoured", "300 to 325 °C": "self-limited growth, with solid MoO2 favoured", "350 to 650 °C": "self-limited growth"}, "°C": [100, 150, 200, 250, 300, 350, 400], "Mo in a cycle": [0, 0, 0, 0, 5.6, 6.3, 6.5], "Mo from the precursor alone, with no sink for its carbon": [0.012, 0, 0.013, 0, 0, 0, 0], "Mo from the precursor alone, if its residues can form solids, and its carbon graphite, with no barrier": [0.013, 0, 0.04, 0.35, 5.1, 37, 180], "C left in broken ligands by its first dose": [0.48, 5.0, 6.2, 7.7, 8.3, 9.1, 9.1], "at_275_°C_where_the_cycles_give_no_growth": {"left_on_each_nm2": {"O*": 12, "MoO3*": 4.1, "MoO(Cp)*": 2.6, "Mo*": 0.57}, "most_limiting_step": "The face is still slowly filling with C and O, of which the doses remove less than they bring."}}, "RPBE": {"outcomes": {"50 to 325 °C": "no growth of Mo, with solid Mo4O11 favoured", "350 °C": "self-limited growth, with solid Mo4O11 favoured", "375 °C": "etching", "400 to 525 °C": "self-limited growth", "550 to 650 °C": "etching"}, "°C": [100, 150, 200, 250, 300, 350, 400], "Mo in a cycle": [0, 0, 0, 0, 0, 0.25, 0.17], "Mo from the precursor alone, with no sink for its carbon": [0.0064, 0, 0, 0, 0, 0, 0.023], "Mo from the precursor alone, if its residues can form solids, and its carbon graphite, with no barrier": [0.0074, 0.015, 0.01, 0, 0, 0, 0.23], "C left in broken ligands by its first dose": [0.04, 2.2, 8.6, 7.8, 7.8, 8.2, 8.5], "at_325_°C_where_the_cycles_give_no_growth": {"left_on_each_nm2": {"O*": 24, "MoO(Cp)*": 2.6, "Mo*": 1.3}, "most_limiting_step": "The face is still slowly filling with C and O, of which the doses remove less than they bring."}}, "rev-vdW-DF2, if every adsorbate crowds every other": {"50 °C": "no growth of Mo, with solid MoO2 favoured", "75 to 450 °C": "no growth of Mo, with solid C favoured", "475 °C": "no growth of Mo, with solid MoO2 favoured", "500 to 600 °C": "self-limited growth, with solid C favoured", "625 °C": "no growth of Mo, with solid MoO2 favoured", "650 °C": "etching, with solid MoO2 favoured"}}, "one_simulated_cycle": {"about": "Cycle 5 of rev-vdW-DF2's simulation at 375 °C, on each nm². Only the largest amounts are given.", "doses": [{"dose": "MoCp(CO)2(NO)", "gases_given_off_less_taken_up": {"CO(g)": 22, "H2(g)": 13, "MoCp(CO)2(NO)(g)": -5.5, "CO2(g)": 4.2, "N2(g)": 2.2, "HCN(g)": 1.2, "CpH(g)": 0.029}, "left_after_its_purge": {"C2*": 5.8, "MoO2*": 2.9, "O*": 1.4, "MoO3*": 1.0, "Mo*": 0.84, "N*": 0.053}}, {"dose": "O3", "gases_given_off_less_taken_up": {"O2(g)": 22000000, "O3(g)": -15000000, "CO2(g)": 12}, "left_after_its_purge": {"O*": 13, "MoO3*": 3.0, "MoO2*": 0.94, "Mo*": 0.84, "N*": 0.053}}]}, "simulated_window_up_to_400_°C": {"rev-vdW-DF2": "325 to 400 °C", "r²SCAN+rVV10": "375 to 400 °C", "optB88-vdW": "350 to 400 °C", "RPBE": "400 °C", "agreement": "All have one, and share 400 °C.", "rev-vdW-DF2, if every adsorbate crowds every other": "none", "what the precursor's own deposition leaves of each window if its carbon can also become graphite with no barrier": {"rev-vdW-DF2": "325 to 350 °C", "r²SCAN+rVV10": "none", "optB88-vdW": "none", "RPBE": "none"}, "caveat": "Within rev-vdW-DF2's window, a long dose of the precursor by itself favours solid MoC. It might go on decomposing on that solid, which the model can't show, so a real window may end far lower.", "solids_within_a_cycle": "At 375 °C rev-vdW-DF2 favours solid C after MoCp(CO)2(NO), by 0.74 eV an atom; and MoO2 after O3, by 1.54 eV an atom. The model keeps such atoms on top, for another dose to remove, so a real film may be less pure, or that solid.", "self-limited growth, without the window's other conditions": {"rev-vdW-DF2": "300 to 400 °C", "r²SCAN+rVV10": "300 to 400 °C", "optB88-vdW": "300 to 400 °C", "RPBE": "350 and 400 °C"}}}